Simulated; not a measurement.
{"formula": "Tl3Cu2PdBr8", "space_group": "P-3m1", "property": "magnetic ground state among collinear orders", "method": {"name": "r²SCAN+rVV10", "program": "dft", "known_error": "On oxides and halides that come out as metals without a U in our tests, it told rightly whether a magnet has a net moment or is an antiferromagnet in 25 of 44, and gave moments to 32 of 38 that have no magnetic order. Its competing phases and elements may have used any of our builds. Put on one zero, their energies agreed within 0.13 meV per atom in nine of ten, but about one magnetic run in fifty ended in another state."}, "notes": ["The moments are spins alone, and a site's is that within a sphere whose radius is about 0.4 of its atom's shortest bond.", "The values with spin–orbit coupling rest on a further run, with no atom moved and the spins started along c. All the others leave it out.", "r²SCAN binds monovalent Cu in halides too weakly against divalent Cu and the metal, by 0.3 to 0.5 eV for each Cu atom in our tests against measurement. So it makes the real CuCl, CuBr and CuI unstable, and halides with less Cu too stable.", "Without a U, r²SCAN+rVV10 can turn an insulating oxide or halide with moments into a metal.", "r²SCAN+rVV10 can give a metal moments that are too large, or that the real one lacks, and can choose the wrong order."], "caution": "Some of these results are doubtful; see the notes after them.", "values": {"magnetic_order": "ferromagnetic", "kind_of_order_is_decided_in_this_method": false, "net_moment_μB_per_formula_unit": 0.55, "magnetisation_T": 0.016, "site_moments_μB": {"Cu": 0.03, "Pd": 0.28}, "spin_polarisation_at_fermi_level_percent": -18, "with_spin_orbit": {"sizes_of_spin_moments_μB": {"Pd": 0.39}, "net_spin_moment_μB_per_formula_unit": 0.78}, "without_it_on_the_same_k_points": {"sizes_of_spin_moments_μB": {"Pd": 0.4}, "net_spin_moment_μB_per_formula_unit": 0.8}, "list_of_orders": [{"order": "parallel spins", "energy_meV_per_magnetic_atom": 0}, {"order": "spins opposed in none of the Pd–Pd pairs at 7.15 Å and all at 9.23 Å (0.4 μB on Pd)", "energy_meV_per_magnetic_atom": 0.4}, {"order": "spins opposed in 1/3 of the Pd–Pd pairs at 7.15 Å and none at 9.23 Å", "energy_meV_per_magnetic_atom": 10.8}, {"order": "spins opposed in 2/3 of the Pd–Pd pairs at 7.15 Å and all at 9.23 Å", "energy_meV_per_magnetic_atom": 18.1}]}, "structure": {"cell": {"a": 7.149, "c": 9.233}, "sites": [["Tl", "1a", 0, 0, 0], ["Tl", "2d", "1/3", "2/3", 0.3869], ["Cu", "2d", "1/3", "2/3", 0.8052], ["Pd", "1b", 0, 0, 0.5], ["Br", "2d", "1/3", "2/3", 0.0519], ["Br", "6i", 0.1635, 0.8365, 0.6754]], "relaxed_in": "r²SCAN+rVV10", "starting_structure": "a calculated one from the Alexandria database"}, "ground_state": {"method": "r²SCAN+rVV10", "program": "dft", "energy_above_hull_meV_per_atom": 57}, "notes_on_the_results": {"notes": ["By their coarse meshes of k-points, the list's energies can be several meV off.", "The polarisation is averaged over about 0.1 eV, and is negative since it favours the minority spin.", "The magnetic order is undecided, since the lowest states are too close to rank with confidence. One of them has opposed spins and no net moment, and the values are for another.", "This is the lowest state found from 11 collinear starts. The list's distances and energies, per Pd, are from rougher runs with fewer k-points, on the structure relaxed from parallel spins. With the two compared states relaxed and with the full k-points, the best other state lies within 0.1 meV per Pd of it. The list leaves out further states, from +18.4 up.", "It isn't a half-metal: the minority spin has a gap of 0.38 eV, but the Fermi level lies 0.17 eV above it.", "Its states at the Fermi level have no value with spin–orbit coupling, since the ground state and the further runs with it and without it don't all have the same net moment, which may or may not be the coupling's doing."]}}